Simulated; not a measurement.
{"formula": "La3Ga4Al7", "space_group": "C2/m", "property": "optical response and colour of a metal", "method": {"name": "r²SCAN", "program": "dft", "known_error": "In our tests on 21 metals, its reflectance near 633 nm missed the measured one by 4 percentage points in the median, but by 19 to 28 in copper, TiN and AuAl₂, and in an earlier test by 38 in VN."}, "notes": ["The spectrum is that of independent particles, without local fields or spin–orbit coupling. The free electrons' damping isn't calculated, but taken as 0.1 eV. The transitions between bands are smeared by 0.1 eV, and their lifetimes, which would smooth peaks and dips, are left out.", "A reflectance is a flat surface's at normal incidence, and the colour is that of its mirror reflection in daylight. They and ε are means over polarisations. The film is free-standing and has that mean ε, and the sunlight is AM1.5G. The sphere is far smaller than the wavelength, and a value for a range is a mean over photon energy.", "r²SCAN misplaces the f levels of La, so the transitions from or to them are unreliable.", "The lowest plasmon is taken as the first energy at which ε₁ rises through zero with an ε₂ under 2, or under 5 if that zero is sharp. The strongest peak of energy loss can lie far higher. Over 8 eV ε₁ often grazes zero, so the plasmon can be many eV wide, and another zero could have counted. Its energy hasn't been tested against measurement."], "structure": {"cell": {"a": 16.401, "b": 4.367, "c": 10.017, "beta": 126.72}, "sites": [["La", "2a", 0, 0, 0], ["La", "4i", 0.3175, 0, 0.3141], ["Ga", "4i", 0.1341, 0, 0.8595], ["Ga", "4i", 0.3355, 0, 0.7118], ["Al", "2c", 0, 0, 0.5], ["Al", "4i", 0.146, 0, 0.4164], ["Al", "4i", 0.3326, 0, 0.9727], ["Al", "4i", 0.4949, 0, 0.7124]], "relaxed_in": "r²SCAN", "starting_structure": "a calculated one from the Alexandria database"}, "values": {"unscreened_plasma_energy_of_free_electrons_eV": 3.63, "least_unscreened_plasma_energy_over_polarisations_eV": 3.31, "polarisation_of_plasmon_and_onset": "in the direction in which the crystal conducts best", "lowest_plasmon_eV": 13.71, "interband_onset_eV": null, "reflectance_percent": {"450 nm": 63, "550 nm": 62, "633 nm": 64, "650 nm": 64}, "permittivity_at_633_nm": {"ε1": -7.1, "ε2": 28}, "interband_ε2": {"0.5 eV": 100, "0.75 eV": 69, "1 eV": 57, "1.25 eV": 47, "1.5 eV": 35, "2 eV": 27, "3 eV": 18, "5 eV": 6.5}, "plasmonic_quality_−ε1/ε2_at_633_nm": 0.26, "colour_CIELAB": {"L*": 83, "a*": 1, "b*": -1, "C*": 1}, "sunlight_absorbed_by_an_opaque_piece_percent": 33, "daylight_through_a_10_nm_film_percent": 16, "width_of_hyperbolic_range_eV": 0.0, "absorption_of_a_small_sphere_in_water_um2_per_um3": {"400 to 700 nm": 11, "700 to 1350 nm": 3.5}, "mean_interband_ε2_from_800_to_2500_nm": 58}, "ground_state": {"method": "r²SCAN", "program": "dft", "energy_above_hull_meV_per_atom": 33, "magnetic_order": "none"}, "notes_on_the_results": {"notes": ["The free electrons' plasma energy is 3.63 eV (3.8 at 17° from c, 3.7 at 19° from a and 3.3 along b). The plasmon is given for light polarised in the direction in which the crystal conducts best. With the transitions between bands, the lowest plasmon lies at 13.71 eV, where that polarisation's ε₁ rises through zero and ε₂, with the free electrons' part, is 0.13.", "For light polarised in the direction in which the crystal conducts best, the ε₂ of the transitions between bands is already over 1 at 0.3 eV, the lowest energy that is looked at, so no onset is given. A clear window, in which it stays under 1 just above the plasmon, is looked for only where the plasmon lies under 5 eV.", "At 633 nm, depending on the polarisation, the reflectance runs from 61 to 65%, a contrast of 4 points.", "The absorption of a small sphere of it in water has no strong, clear peak between 0.5 and 5 eV, but rises to 75 μm² per μm³ by 5 eV. The sphere's plasmon needs ε₁ near −3.5 and a small ε₂."]}, "run_times": {"this_property": ["r²SCAN single point with independent-particle optics (14 atoms, 240 k-points, 173 bands, k·p interpolation between the k-points): 89 s on 16 vCPUs (AMD EPYC)."]}}